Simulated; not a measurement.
{"formula": "C6H8GdNO9S", "space_group": "P-1", "property": "relaxed structure and formation energy", "method": {"name": "r²SCAN+rVV10", "program": "dft", "known_error": "On molecular and organic crystals with hydrogen in our tests, none with a Hubbard U, it put 14 formation energies 0.1 eV per atom below their measured enthalpies, and made volumes 5% too small, on average. Its competing phases and elements may have used any of our builds. Put on one zero, their energies agreed within 0.13 meV per atom in nine of ten, but about one magnetic run in fifty ended in another state."}, "notes": ["The hull is built from a list of measured and predicted phases of these elements, in the same method. Most of those were relaxed by a learned potential and then loosely by DFT, which in a few left the potential's cell as it was.", "The formation energy leaves out zero-point energy, which matters with so much hydrogen, and in our tests those of compounds rich in N–H bonds lay 0.06 to 0.19 eV per atom below their measured enthalpies.", "An organic compound can lie far above the hull and still keep, since its bonds change only over high barriers.", "The groups are judged by their atoms' distances, and leave out bonds to metals.", "A label such as H1 counts that element's sites, in the structure's order.", "Our list of phases has no other structure of this formula, so none was compared.", "The gap in r²SCAN+rVV10 is typically 20 to 30% too narrow, by our tests.", "r²SCAN+rVV10 can choose the wrong magnetic order, or give one to a crystal that really has none."], "caution": "Some of these results are doubtful; see the notes after them.", "structure": {"cell": {"a": 6.824, "b": 8.711, "c": 9.697, "alpha": 92.72, "beta": 103.52, "gamma": 98.32}, "sites": [["N", "2i", 0.2054, 0.239, 0.0323], ["H", "2i", 0.0323, 0.6735, 0.4636], ["H", "2i", 0.1551, 0.3182, 0.2224], ["H", "2i", 0.1829, 0.4206, 0.5494], ["H", "2i", 0.2277, 0.7393, 0.8704], ["H", "2i", 0.3589, 0.2681, 0.0771], ["H", "2i", 0.3652, 0.8522, 0.1209], ["H", "2i", 0.3792, 0.6203, 0.3633], ["H", "2i", 0.4896, 0.4434, 0.732], ["Gd", "2i", 0.3, 0.1091, 0.5955], ["C", "2i", 0.0736, 0.8575, 0.1631], ["C", "2i", 0.0799, 0.2701, 0.1149], ["C", "2i", 0.1273, 0.7627, 0.9371], ["C", "2i", 0.1433, 0.1741, 0.8937], ["C", "2i", 0.1629, 0.924, 0.3108], ["C", "2i", 0.2019, 0.8262, 0.0775], ["O", "2i", 0.0512, 0.9805, 0.3821], ["O", "2i", 0.1133, 0.3193, 0.5667], ["O", "2i", 0.2639, 0.6096, 0.5131], ["O", "2i", 0.2803, 0.1509, 0.832], ["O", "2i", 0.3118, 0.8526, 0.657], ["O", "2i", 0.3501, 0.9279, 0.3672], ["O", "2i", 0.3976, 0.2433, 0.4049], ["O", "2i", 0.4373, 0.6312, 0.7638], ["O", "2i", 0.4649, 0.6515, 0.2983], ["S", "2i", 0.4053, 0.7139, 0.6332]], "relaxed_in": "r²SCAN+rVV10", "before_relaxation": {"source": "a measured one from the Crystallography Open Database", "space_group": "P-1", "cell": {"a": 6.855, "b": 8.807, "c": 9.896, "alpha": 95.22, "beta": 102.86, "gamma": 98.17}, "sites": [["N", "2i", 0.2021, 0.2349, 0.0315], ["H", "2i", 0.0143, 0.6932, 0.4552], ["H", "2i", 0.1282, 0.2923, 0.2102], ["H", "2i", 0.1655, 0.415, 0.5625], ["H", "2i", 0.2128, 0.7506, 0.8798], ["H", "2i", 0.333, 0.246, 0.077], ["H", "2i", 0.3427, 0.8488, 0.1142], ["H", "2i", 0.4071, 0.6285, 0.3726], ["H", "2i", 0.4537, 0.4245, 0.7251], ["Gd", "2i", 0.2992, 0.1132, 0.5954], ["C", "2i", 0.0744, 0.8505, 0.1643], ["C", "2i", 0.0754, 0.2577, 0.1156], ["C", "2i", 0.1256, 0.7695, 0.9367], ["C", "2i", 0.1398, 0.1792, 0.8909], ["C", "2i", 0.1653, 0.9158, 0.3135], ["C", "2i", 0.203, 0.8266, 0.078], ["O", "2i", 0.0549, 0.9725, 0.3855], ["O", "2i", 0.1152, 0.3212, 0.5622], ["O", "2i", 0.266, 0.6147, 0.5167], ["O", "2i", 0.2766, 0.1625, 0.8273], ["O", "2i", 0.3135, 0.8626, 0.6554], ["O", "2i", 0.3502, 0.9187, 0.3664], ["O", "2i", 0.4003, 0.2343, 0.4091], ["O", "2i", 0.4433, 0.6511, 0.7607], ["O", "2i", 0.4682, 0.6428, 0.2976], ["S", "2i", 0.4066, 0.7239, 0.6321]]}}, "values": {"formation_energy_eV_per_atom": -1.112, "energy_above_hull_meV_per_atom": 99, "cohesive_energy_eV_per_atom": 5.06, "band_gap_eV": 3.22, "gap_is_direct": false, "least_direct_gap_eV": 3.24, "density_g_per_cm3": 2.57, "volume_Å3_per_atom": 10.63, "magnetic_order": "ferromagnetic", "kind_of_order_is_decided_in_this_method": false, "net_moment_μB_per_formula_unit": 7.0, "covalent_groups_of_non_metals_per_formula_unit": {"C6H4NO3": 1, "H2O": 2, "SO4": 1}, "dimensions_of_bonding": 1, "is_polar": false, "nearest_neighbours_Å": {"H–O": 0.98, "N–H": 1.03, "H–C": 1.08, "C–O": 1.26, "C–C": 1.37, "O–S": 1.47, "Gd–O": 2.34}, "neighbours": {"N": "1 H at 1.03 Å and 2 C at 1.35 and 1.38 Å (C–N–C 125°)", "H1 and H3": "1 O at 0.98 Å, facing 1 O at 1.72 to 1.74 Å (O–H···O 165 to 170°)", "H2, H4 and H6": "1 C at 1.08 Å", "H5": "1 N at 1.03 Å, facing 1 O at 1.90 Å (N–H···O 146°)", "H7 and H8": "1 O at 0.98 Å, facing 1 O at 1.75 to 1.81 Å (O–H···O 164 to 168°)", "Gd": "9 O (8 at 2.34 to 2.47 and 1 at 2.77 Å)", "C1": "3 C (1 at 1.39, 1 at 1.43 and 1 at 1.47 Å)", "C2": "1 H at 1.08 Å, 1 N at 1.35 Å and 1 C at 1.37 Å (N–C–C 120°)", "C3 and C6": "1 H at 1.08 Å and 2 C at 1.37 to 1.39 Å (C–C–C 118 to 122°)", "C4": "1 O at 1.26 Å, 1 N at 1.38 Å and 1 C at 1.43 Å", "C5": "2 O at 1.26 and 1.27 Å (119° apart) and 1 C at 1.47 Å", "O1": "1 C at 1.27 Å and 2 Gd at 2.45 and 2.47 Å", "O2 and O9": "2 H at 0.98 Å (104 to 106° apart) and 1 Gd at 2.37 to 2.46 Å", "O3 and O8": "1 S at 1.47 to 1.49 Å", "O4": "1 C at 1.26 Å and 1 Gd at 2.34 Å", "O5 and O7": "1 S at 1.48 Å and 1 Gd at 2.35 to 2.40 Å", "O6": "1 C at 1.26 Å and 2 Gd at 2.40 and 2.77 Å", "S": "4 O (1 at 1.47, 2 at 1.48 and 1 at 1.49 Å)"}, "shortest_distances_of_other_pairs_Å": {"Gd–C": 3.0}, "lowest_mixture_of_other_formulas": [{"formula": "NH4HCO3", "space_group": "Pccn", "share_of_atoms": 0.385, "formation_energy_eV_per_atom": -0.965, "structure_is_from": "the Materials Project"}, {"formula": "Gd2(CO3)3", "space_group": "I2_13", "share_of_atoms": 0.269, "formation_energy_eV_per_atom": -2.431, "structure_is_by_analogy": true}, {"formula": "H2O", "space_group": "R-3", "share_of_atoms": 0.173, "formation_energy_eV_per_atom": -1.067, "structure_is_from": "the Materials Project"}, {"formula": "C", "share_of_atoms": 0.135}, {"formula": "S", "share_of_atoms": 0.038}], "energy_above_that_mixture_meV_per_atom": 99}, "measured": ["Measured at an unlisted temperature: a = 6.855 Å, b = 8.807 Å, c = 9.896 Å, α = 95.22°, β = 102.86° and γ = 98.17° (Xu et al., Inorganic Chemistry, 2008; COD 4305655). The relaxed volume is 3.4% smaller. In the measured cell, the relaxed fractional coordinates put every atom but H within 0.19 Å of its measured place, and every H within 0.28 Å. A measured place of H is often rough, above all where it was found with X-rays, which hardly see H and put it too near the atom that it is bonded to.", "Measured: volume 11.00 Å³/atom (293 K, diffraction)."], "notes_on_the_results": {"notes": ["DFT reaches this structure both by itself and after a learned potential has taken the relaxation's first steps. No distortion of lower symmetry was looked for, except any that an order of spins or orbitals brings, so the crystal may be unstable against one.", "The lowest orders that were compared lie within 1 meV per magnetic atom of each other, so in this method the crystal would order only below about 10 K, if at all, unless other pairs of spins couple more strongly.", "Through its 9 O, Gd shares edges with 2 Gd, and corners with 2 S. Through its 4 O, S shares corners with 2 Gd. That count leaves out N and C.", "The strongest bonds, judged by their lengths, form chains, and the shortest contact between those is H–O at 1.74 Å. Between atoms other than H it is O–O at 2.71 Å.", "The formation energy is relative to N₂ molecules, H₂ molecules, ferromagnetic hcp Gd, graphite, O₂ molecules and orthorhombic S₈.", "The relaxed crystal is itself among the listed phases, and the Materials Project or the COD lists a sample in its space group.", "The magnetic order is undecided, since the lowest states are too close to rank with confidence.", "The band gap runs from the top of the valence bands at the zone-boundary point k = (0, 0.5, 0) in the majority spin to the bottom of the conduction bands at the zone-boundary point k = (0, 0.5, −0.5) in the other. The least direct gap within one spin lies at the zone-boundary point k = (0, 0.5, 0). Here k is in the reciprocal axes of the conventional cell."]}, "run_times": {"relaxation_and_ground_state": ["The learned potential PET-OMat, first guess at the structure, which DFT may not use (52 atoms): 24 s on 4 vCPUs (Intel Xeon).", "r²SCAN+rVV10 single point, 22 runs (spin-polarised): from 14 s (52 atoms, 20 k-points) to 41 s (104 atoms, 12 k-points, light settings) on 16 vCPUs (AMD EPYC), summing to 9.0 min.", "r²SCAN+rVV10 relaxation, 4 runs (52 atoms, spin-polarised): from 34 s (12 k-points, 8 steps) to 1.7 min (72 k-points, 2 steps) on 16 vCPUs (AMD EPYC), summing to 4.6 min.", "r²SCAN+rVV10 single point with band energies, 2 runs (52 atoms, 72 k-points, spin-polarised): 62 s (bands at 37 k-points) and 89 s (bands at 79 k-points) on 16 vCPUs (AMD EPYC).", "Together these used 4.3 vCPU-hours."]}}